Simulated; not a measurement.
{"formula": "BiGa2Al(BO3)4", "space_group": "C2", "property": "vacancy", "of": {"defect": "B vacancy", "site": ["B", "4c", 0.222, 0.2776, 0.0556], "charge": 0}, "method": {"name": "r²SCAN supercell, relaxed in a fixed cell", "program": "dft", "known_error": "In 25 pure metals the vacancy's energy was 0.3 eV from the measured one on average and up to 1.1 eV off, and five vacancies other than O's in compounds with a gap were 0.2 to 1.1 eV too low; no alloy or metallic compound was checked, and of magnetic compounds only two oxides, whose O vacancies were 0.3 and 0.9 eV too high."}, "notes": ["It is in a supercell of 120 atoms that repeats every 11.2 Å.", "In the compound the chemical potential of B is at most its element's, and wherever it is lower, the vacancy costs less by as much.", "Only the neutral defect was calculated, though in a crystal with a gap a charged one may cost less.", "An element's sites are numbered in the order in which the structure lists them.", "The values leave out spin–orbit coupling.", "The remaining notes are on the crystal's structure and ground state.", "With spin–orbit coupling a gap in r²SCAN is usually too narrow, so it needn't be nearer the real one than the gap without."], "caution": "Some of these results are doubtful; see the notes after them.", "values": {"formation_energy_with_its_atom_put_in_its_element_eV": 9.14, "the_same_with_no_atom_moved_eV": 11.25, "element_as": "α-rhombohedral B (space group R-3m)", "change_of_net_moment_muB": 1.0}, "structure": {"cell": {"a": 7.351, "b": 9.45, "c": 6.007, "beta": 113.42}, "sites": [["Bi", "2a", 0, -0.0005, 0], ["Ga", "4c", 0.2248, 0.2219, 0.5557], ["Al", "2a", 0, 0.554, 0], ["B", "2b", 0, 0.4998, 0.5], ["B", "2b", 0, 0.9442, 0.5], ["B", "4c", 0.222, 0.2776, 0.0556], ["O", "2b", 0, 0.0896, 0.5], ["O", "2b", 0, 0.3535, 0.5], ["O", "4c", 0.0672, 0.5717, 0.3461], ["O", "4c", 0.0919, 0.8763, 0.3731], ["O", "4c", 0.1719, 0.2013, 0.2169], ["O", "4c", 0.1975, 0.421, 0.0286], ["O", "4c", 0.1999, 0.7031, 0.0842]], "relaxed_in": "r²SCAN", "starting_structure": "a calculated one from the Materials Project"}, "ground_state": {"method": "r²SCAN", "program": "dft", "energy_above_hull_meV_per_atom": 8, "magnetic_order": "none"}, "notes_on_the_results": {"notes": ["Of the sites that DFT relaxed, the cheapest is B3.", "Relaxing moves the nearest atoms: 3 O by between 0.09 Å inwards and 0.15 Å outwards. That counts only the distance from the site, and the whole move is up to 0.83 Å. The distances that shorten by 0.4 Å or more, to under 3.6 Å, are 1 O–O from 2.41 to 1.32 Å, 1 Bi–O from 3.12 to 2.23 Å, 1 Al–Bi from 3.71 to 3.23 Å, 1 Bi–Ga from 4.22 to 3.56 Å, 1 Al–O from 3.62 to 2.90 Å, 1 Ga–O from 3.62 to 3.08 Å and 7 more, which may include new bonds. One further Bi atom moves by 0.6 Å.", "The crystal's gap in r²SCAN is 4.57 eV, and the vacancy leaves 1.0 empty states in it, about 1.2 eV above the valence band, and 2.0 empty states in it, about 4.2 eV above the valence band. Further empty levels lie down to about 0.1 eV under the conduction band.", "Many real oxides, nitrides and halides trap a hole on one or two anions beside a cation's vacancy, and a functional without exact exchange tends to spread it. So such a vacancy's empty levels may lie much deeper in the gap, and nothing here shows that it is a shallow acceptor.", "A learned potential (PET-OMat) gave DFT its first guesses. It also pushed the atoms around this vacancy to look for other minima, and the lowest that it reached in that way led DFT to the form that counts. Such a search can miss a still lower one. From the undistorted crystal, DFT reached the same energy. Ten further starting structures for DFT, on two of the sites, had a new bond between two of the vacancy's anions, or one anion moved into the empty site. Those gave no clearly lower form. Also relaxed: B2 from its first guess, at the same energy (its largest move is O's 0.77 Å and its shortest new contact is O–O at 1.32 Å); B3 from its first guess, 0.23 eV higher (its largest move is O's 0.82 Å and its shortest new contact is O–O at 1.32 Å); B2 from a pushed guess, 0.61 eV higher (its largest move is O's 1.06 Å and its shortest new contact is O–O at 1.33 Å); B3 from a starting structure with bonded anions, 0.67 eV higher; B2 from a starting structure with bonded anions, 0.71 eV higher; B2 from a starting structure with an anion in the empty site, 0.88 eV higher; B3 from a starting structure with an anion in the empty site, 0.91 eV higher; B3 from a starting structure with bonded anions, 1.05 eV higher. A further site was relaxed only with that potential, which puts B1 higher, though it can misrank them.", "The remaining notes are on the crystal's structure and ground state.", "Without spin–orbit coupling, a wide gap in r²SCAN of an oxide of Bi is typically within about 10% of the measured edge of absorption."]}, "run_times": {"this_property": ["The learned potential PET-OMat, relaxations of a supercell with a vacancy (119 atoms, 3 defect positions): 4.8 min on 16 vCPUs (AMD EPYC).", "r²SCAN relaxation in a fixed cell, 33 runs (8 k-points): from 32 s (120 atoms, 5 steps) to 2.2 min (119 atoms, spin-polarised, 7 steps) on 16 vCPUs, summing to 47 min.", "r²SCAN single point, 37 runs: from 26 s (20 atoms, 162 k-points) to 4.5 min (119 atoms, 3×3×3 k-mesh, spin-polarised) on 16 vCPUs, summing to 41 min.", "r²SCAN single point (20 atoms, 48 k-points): 29 s on 4 vCPUs (Intel Xeon).", "Together these used 25 vCPU-hours.", "Its runs, timed or not, include those on the perfect crystal, but not any shared ones behind its element's energy."]}}